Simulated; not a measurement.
{"formula": "InPSe3S", "space_group": "P1", "property": "Pockels effect", "method": {"name": "r²SCAN perturbation theory for χ⁽²⁾, the Raman tensors and the Born charges, and r²SCAN+rVV10 finite displacements for the vibrations at Γ, in a clamped cell at 0 K and at low optical frequency", "program": "The DFT code, with our own scripts for combining those by Veithen, Gonze and Ghosez's formula", "known_error": "In our tests on ten bulk crystals with gaps over 1.5 eV in r²SCAN, a main entry was typically 16% from the measured one and 0.6 to 1.3 times it, but three or four times off against films of AlN and GaN, and other entries were rougher."}, "notes": ["r is in Voigt's notation, with x along a, y along b and z normal to both. Symmetry gives the entries that aren't listed, and all change sign in the inverted crystal.", "Each largest value is over all polarisations of the light and directions of the field. The field's sense, which isn't given, is the one that makes r positive, and its parts' signs follow that.", "A field E changes the refractive index n by −n³rE/2.", "The electrons' and the ions' parts are given for the six largest entries only.", "The remaining notes are on the crystal's structure and ground state.", "The gap in r²SCAN+rVV10 is typically 20 to 30% too narrow, by our tests."], "structure": {"cell": {"a": 5.828, "b": 5.89, "c": 6.224, "alpha": 118.25, "beta": 117.39, "gamma": 89.58}, "sites": [["In", "1a", 0, 0, 0], ["P", "1a", 0.7572, 0.2538, 0.4947], ["Se", "1a", 0.1302, 0.1786, 0.7487], ["Se", "1a", 0.4392, 0.8795, 0.2517], ["Se", "1a", 0.622, 0.5721, 0.7438], ["S", "1a", 0.8335, 0.3656, 0.2634]], "relaxed_in": "r²SCAN+rVV10", "starting_structure": "a calculated one from the Open Quantum Materials Database"}, "values": {"largest_r_pm_per_V": 11.6, "largest_n3r_pm_per_V": 189, "largest_n3r_over_the_permittivity_along_the_field_pm_per_V": 19.9, "of_the_largest_r": {"light_polarised": "at θ = 53° from z and φ = 160° from x", "field": "at θ = 58° from z and φ = 151° from x", "electrons_part_pm_per_V": 8.09, "ions_part_pm_per_V": 3.5, "clamped_permittivity_along_the_field": 9.63, "vibrations_that_give_most": [{"frequency_cm-1": 55, "part_pm_per_V": 2.11, "kinetic_energy": "83% on Se and 14% on In"}, {"frequency_cm-1": 66, "part_pm_per_V": 1.73, "kinetic_energy": "69% on Se, 16% on S and 13% on In"}]}, "of_the_largest_n3r_over_the_permittivity": {"light_polarised": "at θ = 49° from z and φ = 159° from x", "field": "at θ = 68° from z and φ = 151° from x", "refractive_index": 2.539, "r_pm_per_V": 11.4, "electrons_part_pm_per_V": 7.85, "ions_part_pm_per_V": 3.58, "clamped_permittivity_along_the_field": 9.4, "vibrations_that_give_most": [{"frequency_cm-1": 55, "part_pm_per_V": 2.21, "kinetic_energy": "83% on Se and 14% on In"}, {"frequency_cm-1": 66, "part_pm_per_V": 1.81, "kinetic_energy": "69% on Se, 16% on S and 13% on In"}]}, "r_pm_per_V": {"r52": 6.04, "r41": 5.83, "r51": -5.27, "r63": 5.05, "r13": -4.9, "r23": 4.63, "r42": 4.03, "r11": 1.94, "r53": 1.72, "r31": 1.59, "r22": 1.21, "r12": -0.97, "r62": 0.82, "r33": -0.58, "r61": -0.53, "r43": 0.51, "r21": 0.25, "r32": 0.14}, "electrons_parts_pm_per_V": {"r52": 3.89, "r41": 3.95, "r51": -3.87, "r63": 4.12, "r13": -4.06, "r23": 3.7}, "ions_parts_pm_per_V": {"r52": 2.15, "r41": 1.87, "r51": -1.4, "r63": 0.93, "r13": -0.85, "r23": 0.93}, "refractive_indices_for_light_polarised": {"at θ = 65° from z and φ = −86° from x": 2.455, "at θ = 87° from z and φ = −177° from x": 2.505, "at θ = 25° from z and φ = 87° from x": 2.578}}, "ground_state": {"method": "r²SCAN+rVV10", "program": "dft", "energy_above_hull_meV_per_atom": 23, "magnetic_order": "none"}, "notes_on_the_results": {"notes": ["The electrons' response keeps r²SCAN's own gap, which is about 2.0 eV on its k-mesh, though a mesh can miss the band edges. The cell is clamped, as above its acoustic resonances, so the part that a piezoelectric strain adds is left out.", "The product n³r is largest for about the same light and field as r."]}, "run_times": {"this_property": ["r²SCAN DFPT Raman tensors and χ⁽²⁾ with their ground state (6 atoms, 4×4×4 k-mesh, 180-point k-mesh for the density and further k-points of its own for the field's response): 3.4 min on 16 vCPUs (Intel Xeon).", "r²SCAN+rVV10 finite-difference Γ-point phonons with their ground state (6 atoms, 5×5×5 k-mesh): 2.7 min on 16 vCPUs (Intel Xeon).", "r²SCAN DFPT permittivity and Born charges with their ground state (6 atoms, 5×5×5 k-mesh, further k-points of its own for the field's response): 21 s on 16 vCPUs (AMD EPYC).", "Together these used 1.7 vCPU-hours."]}}